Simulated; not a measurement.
{"formula": "La6Au2CO", "space_group": "P2_1/c", "property": "Bader charges", "method": {"name": "r²SCAN, with Bader's analysis of the density", "program": "our DFT code", "known_error": "In our tests on over 100 crystals, our DFT code's and VASP's mean charges of an element differed by 0.01 e in the median, and by about 0.3 e at most, in perchlorates, where our DFT code's match a calculation with all the electrons."}, "notes": ["A Bader charge is not an oxidation state: in a salt it's usually smaller, and in an alloy it also counts how the atoms share the space.", "Our own script averages the atoms' charges, and gives any maximum of the density on a bond between two like atoms of a non-metal or metalloid to those atoms.", "Electrons between the atoms, as in an electride, count as an atom's unless the density has a maximum there.", "The values leave out spin–orbit coupling."], "values": {"mean_charges_e": {"La": 1.32, "Au": -2.21, "C": -2.04, "O": -1.46}, "mean_basin_volumes_Å3": {"La": 25.2, "Au": 39.0, "C": 18.2, "O": 14.5}}, "structure": {"cell": {"a": 6.993, "b": 7.337, "c": 12.321, "beta": 124.17}, "sites": [["La", "4e", 0.1451, 0.0259, 0.2472], ["La", "4e", 0.249, 0.7081, 0.0491], ["La", "4e", 0.3472, 0.2061, 0.051], ["Au", "4e", 0.2851, 0.0654, 0.7525], ["C", "2a", 0, 0, 0], ["O", "2d", 0.5, 0, 0.5]], "relaxed_in": "r²SCAN", "starting_structure": "a calculated one from the Alexandria database"}, "ground_state": {"method": "r²SCAN", "program": "our DFT code", "energy_above_hull_meV_per_atom": 0, "magnetic_order": "none"}, "run_times": {"this_property": ["Our DFT code, r²SCAN single point with Bader charges (20 atoms, 200 k-points): 54 s on 16 vCPUs (Intel Xeon)."]}}